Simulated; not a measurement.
{"material": "P-3m1 PtTe₂(0001) on Pnma PtSi(101)", "family": "joints between two conductors", "design": {"substrate": "PtSi", "film": "PtTe2", "fit": 1}, "method": "One abrupt interface between two stoichiometric slabs in vacuum, at 0 K, with the film strained to the substrate. Indices are on the axes of each space group's standard setting. Each crystal was relaxed beforehand in r²SCAN+rVV10 in VASP. The learned potential PET-MAD ranked its faces and endings, and with D3 chose the arrangement, and but for magnetic metals and some other magnets set the film's thinning and inner displacements and each slab's far face, which DFT holds as they are. r²SCAN+rVV10 in our DFT code (PAW, 480 eV, dipole correction) relaxed up to 6 Å on each side of the interface, and the same atoms of each slab alone, for up to three pairs of endings. The values are those of the pair with the highest work of separation less the cost of its two cuts, which is the potential's less what the bare slabs gain in DFT.", "check_against_measurements": {"summary": "The works were compared with published values for 30 pairs. The 6 pairs of solid elements, whose values rest on estimated surface energies, were 0.27 J/m² off (root mean square), but the 24 of a metal on a carbide, nitride or boride, mostly measured as liquid drops and then raised by 28% (the median by which the solid metals' calculated surface energies exceed their liquids' measured surface tensions), were 1.3 J/m² too high on average, and their differences hardly beat predicting none (1.15 against 1.26 J/m²). The work functions of 41 faces, nearly all of elements, were 0.31 eV off, and 0.11 eV too low on average. Works between other compounds, and the distance, are unchecked. About a fifth of the library was added after this comparison: most of its magnets, ordered alloys and semimetals, every crystal of over 24 atoms, and those with Pr, Nd or a noble gas.", "properties": {"work of separation": {"bar": "missed, with an error in a change of 1.18 J/m², against a bar of 0.45 and 1.44 for predicting no change", "least_change_taken_as_resolved": "1.45 J/m²"}, "contact potential": {"bar": "missed, with an error in a change of 0.41 eV, against a bar of 0.30 and 0.82 for predicting no change", "least_change_taken_as_resolved": "0.45 eV"}}}, "warnings": ["Nothing tests how far the two crystals would react in time, or whether this interface could be grown. Other faces, endings or oxygen contents can give very different values."], "substrate": {"formula": "PtSi", "space_group": "Pnma", "lattice_lengths_A": [5.611, 3.606, 5.932], "face": "(101)", "cells_in_the_ending": 1, "outer_planes_before_relaxing": "Pt₂Si, Si at 0.9 Å, Si at 1.7 Å, Pt₂Si at 2.5 Å", "on_the_relaxed_bare_face": "each element's outermost atom lies at a depth of 0.0 Å for Si and 0.1 Å for Pt", "bare_work_function_eV": 5.13}, "film": {"formula": "PtTe2", "space_group": "P-3m1", "lattice_lengths_A": [4.042, 4.042, 5.304], "face": "(0001)", "cells_in_the_ending": 1, "outer_planes_before_relaxing": "Te, Pt at 1.4 Å, Te at 2.7 Å", "on_the_relaxed_bare_face": "each element's outermost atom lies at a depth of 0.0 Å for Te and 1.3 Å for Pt", "note": "The lattice lengths are the unstrained crystal's, and the bare levels the strained film's.", "bare_work_function_eV": 4.52}, "fit": "4 cells of PtTe₂(0001) on 2 of PtSi(101), with [1-100] along [010], in 58.9 Å² and 84 atoms; the film is strained by +3.0% and +1.0% in the plane and −2.8% along its normal", "values": {"work_of_separation_J_per_m2": 1.22, "shortest_distance_across_A": 2.66, "contact_potential_eV": -0.61}, "standard_errors": {}, "definitions": {"work_of_separation_J_per_m2": "The energy to part the interface into two relaxed slabs, with the film still strained.", "shortest_distance_across_A": "The shortest distance between an atom of the substrate and one of the film.", "contact_potential_eV": "The film's work function less the substrate's, on the bare faces that join."}, "search": ["the learned potential PET-MAD, with D3's dispersion, relaxed 32 placings, and has a work of separation of 1.23 J/m² for this one", "PtSi ends, before relaxing and in one cell of its face, in Pt₂Si, Si at 0.9 Å, Si at 1.7 Å, Pt₂Si at 2.5 Å", "PtTe₂ ends, before relaxing and in one cell of its face, in Te, Pt at 1.4 Å, Te at 2.7 Å"], "other_endings": [], "bonding": "shortest distance across 2.66 Å (Te–Pt, the film's atom first); contacts within 1.17 times their covalent radii and 0.7 Å of both atoms' shortest: Te–Pt 10.2 per nm² at 2.66–3.01 Å", "structure": {"cell_A": [[7.212, 0.0, 0.0], [0.0, 8.165, 0.0], [0.0, 0.0, 40.32]], "symbols": "Pt Pt Si Si Si Si Pt Pt Pt Pt Si Si Si Si Pt Pt Pt Pt Si Si Si Si Pt Pt Pt Pt Si Si Si Si Pt Pt Pt Pt Si Si Si Si Pt Pt Pt Pt Si Si Si Si Pt Pt Te Pt Te Te Pt Te Te Pt Te Te Pt Te Te Pt Te Te Pt Te Te Pt Te Te Pt Te Te Pt Te Te Pt Te Te Pt Te Te Pt Te", "substrate_atoms": 48, "positions_from_the_learned_potential_A": [[2.7, 4.35, 7.3], [0.9, 0.2, 7.34], [0.9, 5.94, 7.2], [0.9, 2.58, 7.86], [2.7, 0.48, 8.77], [2.71, 5.23, 9.44], [2.7, 2.79, 9.7], [0.91, 6.8, 9.73], [2.71, 0.4, 11.22], [0.9, 4.45, 11.28], [0.9, 2.04, 11.4], [0.9, 6.82, 12.1], [2.7, 4.74, 12.87], [2.71, 1.37, 13.56], [2.7, 7.12, 13.72], [0.91, 3.0, 13.76], [2.73, 4.7, 15.26], [0.9, 0.64, 15.33], [0.91, 6.34, 15.44], [0.91, 2.98, 16.2], [2.7, 0.91, 17.09], [2.72, 5.72, 17.54], [2.72, 3.29, 17.74], [0.88, 7.3, 17.65], [6.3, 4.35, 7.3], [4.51, 0.2, 7.34], [4.51, 5.94, 7.2], [4.51, 2.58, 7.86], [6.31, 0.48, 8.77], [6.32, 5.23, 9.44], [6.3, 2.79, 9.7], [4.52, 6.8, 9.73], [6.32, 0.4, 11.22], [4.5, 4.45, 11.28], [4.51, 2.04, 11.4], [4.51, 6.82, 12.1], [6.31, 4.74, 12.87], [6.32, 1.37, 13.55], [6.31, 7.12, 13.71], [4.52, 3.01, 13.73], [6.3, 4.71, 15.26], [4.52, 0.67, 15.28], [4.51, 6.38, 15.48], [4.54, 2.96, 16.21], [6.32, 0.91, 17.11], [6.25, 5.72, 17.56], [6.35, 3.29, 17.75], [4.48, 7.38, 17.66], [7.01, 4.52, 33.12], [5.8, 2.48, 31.78], [0.98, 2.48, 30.46], [6.95, 4.53, 27.87], [5.74, 2.49, 26.55], [0.93, 2.49, 25.23], [6.8, 4.49, 22.69], [5.66, 2.47, 21.35], [0.93, 2.63, 19.85], [7.01, 0.44, 33.12], [5.8, 6.56, 31.78], [0.98, 6.57, 30.46], [6.95, 0.45, 27.87], [5.74, 6.57, 26.55], [0.93, 6.57, 25.23], [6.92, 0.55, 22.75], [5.65, 6.56, 21.46], [0.82, 6.68, 20.2], [3.41, 6.56, 33.12], [2.19, 4.52, 31.78], [4.59, 4.53, 30.46], [3.35, 6.57, 27.87], [2.14, 4.53, 26.55], [4.53, 4.53, 25.23], [3.29, 6.5, 22.75], [2.05, 4.56, 21.36], [4.49, 4.37, 19.87], [3.41, 2.48, 33.12], [2.19, 0.44, 31.78], [4.59, 0.44, 30.46], [3.35, 2.49, 27.87], [2.14, 0.45, 26.55], [4.53, 0.45, 25.23], [3.23, 2.54, 22.69], [2.08, 0.49, 21.44], [4.44, 0.35, 20.13]], "relaxed_positions_A": [[2.7, 4.35, 7.3], [0.9, 0.2, 7.34], [0.9, 5.94, 7.2], [0.9, 2.58, 7.86], [2.7, 0.48, 8.77], [2.71, 5.23, 9.44], [2.7, 2.79, 9.7], [0.91, 6.8, 9.73], [2.71, 0.4, 11.22], [0.9, 4.45, 11.28], [0.9, 2.04, 11.4], [0.9, 6.82, 12.1], [2.7, 4.74, 12.87], [2.71, 1.39, 13.57], [2.7, 7.15, 13.71], [0.9, 3.03, 13.75], [2.72, 4.76, 15.25], [0.9, 0.66, 15.31], [0.9, 6.39, 15.47], [0.92, 3.01, 16.18], [2.68, 0.97, 17.11], [2.69, 5.77, 17.57], [2.73, 3.34, 17.71], [0.87, 7.35, 17.68], [6.3, 4.35, 7.3], [4.51, 0.2, 7.34], [4.51, 5.94, 7.2], [4.51, 2.58, 7.86], [6.31, 0.48, 8.77], [6.32, 5.23, 9.44], [6.3, 2.79, 9.7], [4.52, 6.8, 9.73], [6.32, 0.4, 11.22], [4.5, 4.45, 11.28], [4.51, 2.04, 11.4], [4.51, 6.82, 12.1], [6.31, 4.74, 12.87], [6.31, 1.39, 13.57], [6.32, 7.15, 13.7], [4.51, 3.04, 13.75], [6.3, 4.78, 15.25], [4.52, 0.68, 15.3], [4.5, 6.42, 15.49], [4.54, 2.98, 16.21], [6.32, 0.97, 17.12], [6.24, 5.79, 17.59], [6.36, 3.39, 17.7], [4.46, 7.4, 17.69], [6.98, 4.51, 33.12], [5.76, 2.47, 31.78], [0.95, 2.48, 30.46], [6.92, 4.52, 27.88], [5.71, 2.48, 26.55], [0.9, 2.48, 25.23], [6.77, 4.47, 22.72], [5.65, 2.43, 21.41], [0.87, 2.68, 19.83], [6.98, 0.43, 33.12], [5.76, 6.56, 31.78], [0.95, 6.56, 30.46], [6.92, 0.44, 27.88], [5.71, 6.56, 26.55], [0.9, 6.56, 25.23], [6.97, 0.58, 22.82], [5.67, 6.56, 21.51], [0.82, 6.7, 20.25], [3.37, 6.56, 33.12], [2.16, 4.51, 31.78], [4.56, 4.52, 30.46], [3.31, 6.56, 27.88], [2.1, 4.52, 26.55], [4.5, 4.52, 25.23], [3.34, 6.44, 22.79], [2.02, 4.56, 21.41], [4.45, 4.26, 19.86], [3.37, 2.47, 33.12], [2.16, 0.43, 31.78], [4.56, 0.43, 30.46], [3.31, 2.48, 27.88], [2.1, 0.44, 26.55], [4.5, 0.44, 25.23], [3.18, 2.54, 22.72], [2.09, 0.46, 21.51], [4.43, 0.32, 20.17]], "largest_force_eV_per_A": 0.028}, "run_times": ["structure search with the learned potential PET-MAD and D3 (84 atoms): 136 s on 16 vCPUs (AMD EPYC).", "r²SCAN+rVV10 relaxation of a slab in our DFT code, 3 runs (36 to 84 atoms): 40 to 178 s each on 16 vCPUs (Intel Xeon).", "r²SCAN+rVV10 single point of a slab in our DFT code, 3 runs (36 to 84 atoms): 75 to 226 s each on 16 vCPUs (Intel Xeon)."]}